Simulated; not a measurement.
{"formula": "CdTe", "space_group": "F-43m", "property": "the elastic constants, and the bulk, shear and Young's moduli", "method": {"name": "small strains, starting from the crystal as relaxed in BLYP", "program": "our DFT code", "run_in": "BLYP", "as_run": ["Our DFT code strained the relaxed crystal, in BLYP."], "in_general": "The cell is strained slightly along each independent direction, its atoms are relaxed, and the elastic constants are read from the stresses, in the ground state's own method and magnetic order. The moduli are Hill's means for a dense polycrystal at 0 K. They say how a perfect crystal gives at first, and nothing of when it yields or breaks. Our DFT code, VASP or ABINIT gives the forces and stresses, and our own scripts fit the constants to them. Outside our DFT code they also relax the atoms, and they correct VASP's stress for its cutoff."}, "notes": ["Our DFT code strained the relaxed crystal, in BLYP."], "structure": {"cell": {"a": 6.763}, "sites": [["Cd", "4a", 0, 0, 0], ["Te", "4c", 0.25, 0.25, 0.25]], "relaxed_in": "BLYP", "starting_structure": "a measured one from the Crystallography Open Database"}, "values": {"bulk_modulus_in_GPa": 29, "shear_modulus_in_GPa": 13, "Young's_modulus_in_GPa": 34}, "notes_on_the_results": {"notes": ["Elastic constants in GPa (atoms relaxed under strains of about 1%): C₁₁ = 40.2, C₁₂ = 23.7, C₄₄ = 17.8.", "A polycrystal, by Hill's mean: bulk modulus 29.2 GPa, shear modulus 13.1 GPa, Young's modulus 34.1 GPa, Poisson's ratio 0.31."]}, "run_times": {"this_calculation": ["Our DFT code, BLYP relaxation in a fixed cell for the elastic constants, 2 runs (2 atoms, 17×17×17 k-mesh): 14 s (3 steps) and 33 s (2 steps) on 16 vCPUs (Intel Xeon)."]}}